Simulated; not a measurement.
{"series": "The resistivity of As in place of an atom in conductors for wiring", "what_changes": "the conductor, and the site in a compound", "about": "These values are gathered from the members' own records, and the series may have further members that aren't given here. A pair of members is compared in the methods that have both. The methods disagree on it if two put it in opposite orders, each by more than any stated margin, and it's otherwise too close to tell if one is within that margin. Signs are counted likewise. A percentage is null where the mean size is within the margin. Agreement between methods doesn't show that they're right.", "quantities": [{"quantity": "the added resistivity in the dilute limit, in µΩ·cm per at.%, as a mean over directions", "methods_and_checks": ["The cold residual resistivity of a lone relaxed defect, by plane-wave PAW DFT, with no spin–orbit coupling. This method passed its lab check on elemental metals. The main method differed from the measured residual resistivities of 67 solutes and vacancies, in 12 elemental metals, by 30% on average, where our limit for passing is 35%. The 6 vacancies were off by a factor of 1.6 on average (5 too high), and the 12 solutes in cobalt by a factor of 1.6 on average (11 too low). The worst was a magnetic solute, too low by a factor of 4.9 in r²SCAN, but within a quarter in three other functionals. The main method differed from 6 less certain values, among them Ru's only two, by a factor of 2.3 on average. We found no measurement for Rh, Ir or a compound."], "members": [{"member": "Cu: As on the Cu site", "r²SCAN": 6.17, "PBEsol": 5.97, "RPBE": 6.38, "LAK": 6.53}, {"member": "Ir: As on the Ir site", "note": "Spin–orbit coupling, which these values lack, raises the small cell's by 16%.", "r²SCAN": 4.78, "PBEsol": 4.82, "RPBE": 4.98, "LAK": 4.81}, {"member": "Mo: As on the Mo site", "r²SCAN": 6.97, "PBEsol": 6.39, "RPBE": 6.81, "LAK": 7.91}, {"member": "Rh: As on the Rh site", "r²SCAN": 3.72, "PBEsol": 3.79, "RPBE": 3.87, "LAK": 3.71}, {"member": "Ru: As on the Ru site", "r²SCAN": 8.37, "PBEsol": 8.39, "RPBE": 8.48, "LAK": 8.49}, {"member": "Al: As on the Al site", "r²SCAN": 2.2, "PBEsol": 1.77, "RPBE": 1.77, "LAK": 2.22}, {"member": "Co: As on the Co site"}, {"member": "Nb: As on the Nb site", "r²SCAN": 5.25, "PBEsol": 5.04, "RPBE": 5.26, "LAK": 5.63}, {"member": "W: As on the W site", "note": "Spin–orbit coupling, which these values lack, raises the small cell's by 44%.", "r²SCAN": 10.6, "PBEsol": 9.42, "RPBE": 10.9, "LAK": 12.3}]}]}